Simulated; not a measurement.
{"formula": "Tl3ZrBr6", "space_group": "P2_1/c", "property": "magnetic ground state among collinear orders", "method": {"name": "r²SCAN+rVV10", "program": "dft", "known_error": "On insulators without a U in our tests, it told rightly whether a magnet has a net moment or is an antiferromagnet in 124 of 135, missed measured ordered moments by 0.4 μB on average, and gave an order to 9 of 22 that really have none. Its competing phases and elements may have used any of our builds. Put on one zero, their energies agreed within 0.13 meV per atom in nine of ten, but about one magnetic run in fifty ended in another state."}, "notes": ["The moments are spins alone, and a site's is that within a sphere whose radius is about 0.4 of its atom's shortest bond.", "The values with spin–orbit coupling rest on a further run, with no atom moved and the spins started along c. All the others leave it out.", "Without a U, the gap in r²SCAN+rVV10 of a compound with moments on an open d shell can be several times too narrow.", "With spin–orbit coupling a gap in r²SCAN+rVV10 is usually too narrow, so it needn't be nearer the real one than the gap without."], "caution": "Some of these results are doubtful; see the notes after them.", "values": {"magnetic_order": "ferromagnetic", "kind_of_order_is_decided_in_this_method": false, "net_moment_μB_per_formula_unit": 1.0, "magnetisation_T": 0.035, "site_moments_μB": {"Zr": 0.59}, "with_spin_orbit": {"sizes_of_spin_moments_μB": {"Zr": 0.58}, "net_spin_moment_μB_per_formula_unit": 0.99}, "without_it_on_the_same_k_points": {"sizes_of_spin_moments_μB": {"Zr": 0.59}, "net_spin_moment_μB_per_formula_unit": 1.0}, "list_of_orders": [{"order": "spins opposed in all of the Zr–Zr pairs at 7.25 Å and none at 7.55 Å", "energy_meV_per_magnetic_atom": -0.2}, {"order": "parallel spins", "energy_meV_per_magnetic_atom": 0}, {"order": "spins opposed in all of the Zr–Zr pairs at 7.25 Å and half at 7.55 Å", "energy_meV_per_magnetic_atom": 0.1}, {"order": "spins opposed in all of the Zr–Zr pairs at 7.25 Å and all at 7.55 Å", "energy_meV_per_magnetic_atom": 0.1}]}, "structure": {"cell": {"a": 7.252, "b": 8.508, "c": 12.48, "beta": 120.29}, "sites": [["Tl", "2a", 0, 0, 0], ["Tl", "4e", 0.1895, 0.1016, 0.745], ["Zr", "2d", 0.5, 0, 0.5], ["Br", "4e", 0.1377, 0.1535, 0.4546], ["Br", "4e", 0.3001, 0.7202, 0.4335], ["Br", "4e", 0.4187, 0.0561, 0.267]], "relaxed_in": "r²SCAN+rVV10", "starting_structure": "a calculated one from the Alexandria database"}, "ground_state": {"method": "r²SCAN+rVV10", "program": "dft", "energy_above_hull_meV_per_atom": 59}, "notes_on_the_results": {"notes": ["By their coarse meshes of k-points, the list's energies can be several meV off.", "The magnetic order is undecided, since the lowest states are too close to rank with confidence. One of them has opposed spins and no net moment, and the values are for another. The spins lie 7.3 Å or more apart and hardly couple, so they would be paramagnetic at all but the lowest temperatures.", "No state is clearly lower than this one, of those found from 12 collinear starts. The list's distances and energies, per Zr, are from rougher runs with fewer k-points, on the structure relaxed from parallel spins. With the full k-points, and relaxed only where that promised a gain, the best other state lies 0.2 meV per Zr lower. That is so slight that parallel spins are shown by convention. The gap depends on the order: in r²SCAN+rVV10 and on the same k-points, another state, with opposed spins and no net moment, has a gap that is 0.12 eV wider. The list leaves out further states, from +0.8 up."]}}